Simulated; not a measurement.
{"material": "amorphous Cu₅₉B₂₁Pd₁₃Zr₇", "nominal_atomic_percent": {"B": 21.0, "Cu": 59.0, "Pd": 13.0, "Zr": 7.0}, "how_its_cells_were_made": "The learned potential PET-MAD-S 1.6 cooled 6 melts of about 100 atoms (starting temperature 2800 to 3300 K) at 77 to 90 K/ps, with its pressure corrected to DFT's, to 45% of their starting temperature, and then to 300 K in a few ps. VASP, in r²SCAN at one k-point, without spin, then relaxed each glass's atoms and volume at 0 K. So fast a quench leaves more disorder than a real glass has, and the composition may really crystallise or unmix.", "cell": "Number 1 of 6. One cell's values scatter about the glass's.", "atoms_in_the_cell": {"B": 21, "Cu": 59, "Pd": 13, "Zr": 7}, "structure": {"method": "A learned potential's quench, relaxed in r²SCAN by VASP.", "cubic_cell_side_angstrom": 10.573, "positions_angstrom": {"B": [[2.15, 10.19, 3.64], [0.9, 9.74, 2.54], [5.16, 5.85, 3.28], [3.42, 2.63, 1.21], [0.34, 4.07, 5.98], [0.98, 1.07, 7.94], [5.76, 7.05, 8.33], [9.99, 5.59, 1.23], [0.31, 8.37, 9.98], [3.37, 2.78, 5.26], [6.32, 0.01, 3.87], [4.97, 5.85, 7.44], [4.76, 8.3, 1.53], [4.42, 4.42, 8.36], [9.53, 0.62, 4.95], [2.42, 0.29, 7.56], [8.11, 2.78, 1.81], [7.29, 7.41, 8.95], [3.24, 9.61, 6.83], [9.01, 9.64, 5.22], [2.79, 4.28, 9.02]], "Cu": [[5.58, 1.07, 7.34], [8.91, 3.53, 8.42], [2.85, 8.68, 2.39], [3.71, 1.33, 10.19], [5.08, 6.22, 5.34], [9.73, 1.43, 7.03], [4.09, 4.15, 3.8], [9.42, 9.25, 3.15], [10.16, 1.61, 9.56], [7.44, 0.48, 5.75], [9.42, 7.66, 8.54], [10.15, 1.76, 1.56], [3.12, 8.73, 4.95], [6.33, 3.34, 8.39], [9.63, 6.59, 3.02], [6.16, 6.8, 1.62], [5.29, 4.51, 1.65], [7.25, 8.89, 4.56], [2.97, 6.39, 4.06], [9.82, 2.62, 4.91], [9.9, 3.77, 0.14], [0.97, 8.03, 3.81], [7.79, 1.28, 8.46], [2.92, 4.65, 0.53], [5.6, 8.12, 10.18], [8.63, 5.58, 9.58], [9.1, 4.92, 5.1], [1.35, 5.57, 2.27], [4.31, 10.04, 0.76], [6.16, 5.54, 9.94], [0.73, 7.72, 1.38], [10.24, 9.98, 8.64], [7.28, 3.27, 10.52], [5.21, 9.75, 5.69], [2.11, 0.67, 1.52], [4.7, 3.43, 10.13], [3.18, 1.95, 3.26], [1.51, 7.34, 6.15], [0.66, 1.08, 3.67], [3.1, 0.65, 5.38], [1.73, 2.68, 10.18], [1.41, 2.22, 6.11], [7.87, 5.06, 1.45], [3.7, 6.52, 1.69], [4.34, 10.32, 3.3], [8.39, 9.33, 7.14], [0.78, 3.45, 8.14], [2.9, 8.16, 0.02], [0.67, 5.75, 4.67], [4.05, 7.75, 7.07], [6.09, 9.15, 7.89], [5.08, 7.94, 3.6], [5.92, 0.56, 9.79], [3.72, 6.29, 9.19], [1.75, 0.04, 9.7], [1.65, 3.68, 4.25], [8.09, 1.06, 0.52], [3.95, 9.88, 8.77], [1.54, 3.16, 1.93]], "Pd": [[10.31, 5.63, 7.27], [7.3, 6.46, 3.93], [9.77, 3.96, 2.74], [10.32, 9.99, 0.75], [8.15, 1.22, 3.31], [1.72, 8.29, 8.38], [6.62, 9.49, 1.95], [7.68, 2.97, 6.28], [7.89, 9.56, 9.67], [5.1, 3.82, 6.27], [3.3, 2.31, 7.86], [5.37, 1.77, 4.65], [9.44, 7.6, 5.48]], "Zr": [[8.62, 7.67, 0.67], [7.43, 5.83, 7.03], [6.94, 3.9, 3.89], [0.87, 5.9, 9.77], [0.72, 9.92, 5.99], [2.66, 4.98, 6.64], [5.67, 1.75, 1.78]]}}, "density": {"method": "The volume that VASP's r²SCAN gave after the learned potential's quench.", "known_error": "Against 31 measured amorphous metals it was 3% high on average, and its root-mean-square error in a change was 9%.", "g_per_cm3": 8.43}, "resistivity": {"method": "Calculated by the Kubo–Greenwood formula, in r²SCAN without spin, by our plane-wave PAW DFT code, at 500 eV on a shifted 3×3×3 mesh. The formula's delta function is broadened to a half-width of 0.1 eV at 1/e of its height. The conductivity is averaged over the axes. The structure is VASP's relaxed one, with no thermal motion, so the temperature enters only by the Fermi function. Spin–orbit coupling, localisation beyond the cell, and a real sample's impurities, voids and surfaces are left out.", "known_error": "It narrowly missed our bar on 93 measured amorphous metals with under 40% of Mn, Fe and Co. It was about 10% low on average, and the root-mean-square error of the logarithm was 26% (32% among films), against 53% for one constant. By a split made afterwards, the 71 that are based on transition metals give 21% against 28%, with 83% of clearly different pairs in the right order, where our bar is 85%. All ten that measure over 300 µΩ cm came out at 0.4 to 0.7 of that. Only one of the 93 held nitrogen, and none was a boride or phosphide of an early transition metal.", "at_300_k_microohm_cm": 150.0, "at_other_broadenings_microohm_cm": {"0.05 eV": 150.0, "0.2 eV": 147.0, "0.4 eV": 145.0}, "notes_on_the_results": {"cautions": ["Among the checked alloys that were calculated at 100 to 200 µΩ cm, one constant did as well as this method (22%), so a small difference from another such alloy may not be real."]}}, "density_of_states": {"method": "Our sums over the same levels, in r²SCAN without spin, by our plane-wave PAW DFT code, each broadened by exp(−x²/s²) with s = 0.15 eV, and counting both spins.", "known_error": "It wasn't checked against measurements. A measured Sommerfeld coefficient is larger than the bare one, by the electrons' coupling to vibrations and spins.", "at_the_fermi_level_per_ev_and_atom": 0.34}, "run_times": ["r²SCAN ground state and Kubo–Greenwood sums in our DFT code (100 atoms): 189 s on 16 vCPUs (AMD EPYC)."]}